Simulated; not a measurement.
{"material": "amorphous SiO₂/largely crystalline HfO₂ with an oxide layer of 75% Al and 25% Sr", "family": "dipole layers between amorphous silica and largely crystalline hafnia", "design": {"dopant": "Al", "codopant": "Sr", "share": 25}, "added_cations_1e14_per_cm2": {"Al": 5.44, "Sr": 1.81}, "method": "Learned potentials made this structure. NEP89 quenched the two films, and PET-MAD relaxed them, and then, with every mass set to 25 u, melted the middle of the stack at 5000 K, held it at 3200 K for 4.5 ps, cooled it to 1400 K in 9 ps and then to 100 K, and relaxed it. r²SCAN at 500 eV (PAW, Γ point, dipole correction) then relaxed it for up to 12 steps, towards 0.12 eV/Å. Atoms tagged 0 stayed where the potentials put them, and those tagged 2 moved as one body. The undoped stacks' and crystalline oxides' values were calculated beforehand in the DFT code, with the same PAW files. A threshold shift is the vacuum step of a blank, which is the same stack with a layer of HfO₂, less this stack's.", "check_against_measurements": "This method missed its check: for six elements, differences between mean shifts were 0.32 V off, where 0.25 was allowed and predicting no change gives 0.44. That supports a large change's direction, and not its size. The other quantities are unchecked. Measured with Al alone, in other stacks: +40 mV for each 10¹⁴/cm² (Suarez-Segovia et al., IEEE Electron Device Letters), and +0.12 V for 0.56 nm of its oxide (Zheng et al., IEEE Transactions on Electron Devices, 2022). Measured with Sr alone, in other stacks: the most negative of five caps of unknown dose (Kirsch et al., Applied Physics Letters, 2008), whose shifts were 0.25 to 0.6 V in size (Sivasubramani et al., VLSI Symposium 2007).", "limits": "There is no silicon channel, gate metal or fixed charge, and the layer was put at the interface by hand. The potentials have no explicit long-range electrostatics. PET-MAD's energies favour large dipoles more than r²SCAN's do, so it probably exaggerates differences between layers. The slab's free faces can set its gap. The melt's height is fixed by an assumed volume for each oxide, which the added thickness mostly repeats.", "note": "This is one small glass. Its step scatters from glass to glass by 0.6 to 1.2 V, depending on the layer, so only the mean of many is a prediction. A state's shares are as the DFT code divides it among the atoms, and another division would give other shares.", "zero_of_the_shifts": "The blank only adds HfO₂ to HfO₂, which should shift nothing, yet its vacuum step lies 0.26 ± 0.05 V from that of the stack with no layer, for an unknown cause. So the zero of these shifts is unsure by about that much, and those from the blank were mostly more negative than the measured ones. This layer's mean shift is negative from the blank and positive from the stack with no layer, so the calculation doesn't show which way it moves a threshold.", "threshold_shift_of_all_cells_V": {"mean": -0.218, "standard_error": 0.081, "cells": 128, "mean_from_the_stack_with_no_layer": 0.046}, "r2SCAN": {"vacuum_step_hafnia_less_silica_eV": -0.215, "slab_gap_eV": 4.098, "highest_filled_state_shares": {"O": 0.95, "Si": 0.0, "Hf": 0.05, "Al": 0.0, "Sr": 0.0}, "lowest_empty_state_shares": {"O": 0.64, "Si": 0.09, "Hf": 0.12, "Al": 0.04, "Sr": 0.11}, "threshold_shift_V": -1.015, "largest_force_left_eV_per_angstrom": 0.094, "dopants": {"Al": {"effective_coordination_number": 4.27, "oxygen_bond_angstrom": 1.781, "share_of_its_oxygens_on_Si": 0.05, "share_of_its_oxygens_on_Hf": 0.84}, "Sr": {"effective_coordination_number": 4.43, "oxygen_bond_angstrom": 2.487, "share_of_its_oxygens_on_Si": 0.2, "share_of_its_oxygens_on_Hf": 0.7}}, "Si_O_Si_bridges": 46, "oxygens_on_one_Si": 4, "O_O_bonds": 0}, "structure_from_the_learned_potentials": {"cell_angstrom": [10.5, 10.5, 29.0], "elements": "O Si O O Si Si O O O O O Si O Si O Si O O Si O O O O Si Si O Si O Si O Si O O O Si Si O O Si O O O Si O Si O Si Si Si O O O Si Si O O O Si O O O O O O O Si O O O O O O O O O Hf Hf O O O O O O O O Hf O O O O O O O Hf O O O O O O Hf Hf O O O O Hf O Hf Hf O O O Hf Hf O O O O Hf O O O Hf O Hf O O O Hf Hf Hf O Hf O Hf O Hf Hf Hf Hf O O Hf O Al O O O O Sr Al O Sr Al Al Al O O O O O Al", "tags": "1000001100100110001011011011110010101011100100010011000011100010000010102122111222221221122212122111122111111221111212211121222222222211112211111111111111111111111", "positions_angstrom": [[8.338, 9.491, 9.797], [5.124, 1.172, 6.383], [5.323, 3.706, 8.721], [8.865, 1.651, 6.086], [7.66, 2.62, 6.604], [10.136, 1.412, 7.056], [8.278, 1.188, 12.966], [3.925, 0.426, 10.543], [8.237, 4.099, 6.352], [4.528, 6.225, 8.727], [10.498, 8.351, 12.378], [8.641, 9.618, 8.212], [7.549, 8.554, 5.361], [3.804, 2.224, 13.494], [3.342, 3.099, 12.205], [0.167, 6.698, 8.747], [8.772, 8.165, 7.51], [3.753, 8.69, 9.188], [2.937, 10.028, 9.619], [9.89, 0.076, 7.934], [9.8, 4.193, 10.313], [4.969, 1.228, 12.862], [0.75, 8.021, 7.95], [9.531, 7.305, 11.643], [1.105, 9.555, 12.182], [2.434, 0.303, 8.246], [7.175, 8.817, 10.719], [8.01, 7.84, 11.724], [2.361, 3.722, 11.121], [3.284, 4.492, 10.093], [5.025, 7.752, 8.771], [9.002, 6.321, 5.542], [6.108, 1.808, 10.458], [10.246, 2.674, 8.084], [9.612, 1.556, 12.166], [6.013, 2.256, 8.917], [0.294, 0.461, 12.541], [3.163, 4.462, 7.323], [10.366, 2.772, 9.708], [1.356, 4.77, 11.88], [6.242, 9.886, 11.483], [3.552, 1.296, 6.002], [1.809, 5.321, 7.021], [2.052, 9.327, 13.467], [9.44, 5.14, 6.57], [1.423, 5.681, 8.574], [2.34, 0.419, 6.637], [10.263, 4.48, 11.855], [8.935, 7.883, 5.902], [7.305, 10.165, 7.488], [1.722, 9.618, 10.671], [9.99, 3.098, 12.671], [4.047, 4.688, 8.715], [1.264, 8.144, 6.401], [5.156, 1.198, 8.02], [0.493, 4.634, 6.301], [6.218, 7.875, 9.841], [5.303, 0.714, 11.362], [9.542, 1.622, 10.533], [9.471, 5.82, 8.048], [0.996, 1.225, 6.231], [10.416, 8.448, 5.498], [9.569, 5.852, 12.445], [2.024, 6.709, 6.155], [6.22, 2.295, 5.892], [6.49, 9.203, 6.44], [7.465, 2.416, 8.209], [5.609, 8.139, 7.295], [10.166, 7.1, 10.194], [2.268, 9.375, 6.114], [1.414, 2.684, 10.261], [5.518, 10.246, 5.705], [4.436, 5.039, 23.589], [1.632, 1.825, 16.425], [6.92, 10.288, 21.822], [8.395, 3.288, 23.208], [9.279, 6.826, 19.552], [8.141, 8.53, 20.045], [3.088, 1.75, 19.561], [1.67, 3.285, 21.823], [4.438, 8.537, 23.586], [6.918, 3.289, 21.826], [9.643, 3.297, 21.621], [4.438, 1.538, 23.586], [10.418, 6.727, 17.765], [5.806, 5.039, 22.116], [4.396, 10.29, 21.629], [9.883, 0.882, 15.242], [5.111, 2.636, 17.549], [1.671, 6.785, 21.825], [1.996, 1.533, 23.636], [9.69, 1.54, 23.575], [8.272, 1.453, 18.961], [0.557, 5.035, 22.108], [7.362, 2.632, 15.531], [7.25, 8.539, 23.637], [1.995, 5.033, 23.638], [0.194, 1.503, 19.976], [5.686, 10.41, 17.946], [5.625, 1.543, 19.998], [1.532, 1.304, 18.42], [0.56, 8.534, 22.105], [4.392, 6.79, 21.63], [5.762, 4.741, 19.964], [5.92, 7.929, 16.558], [0.009, 0.018, 17.836], [6.807, 1.559, 17.433], [0.497, 5.23, 19.937], [4.09, 4.236, 16.356], [0.561, 1.534, 22.105], [7.251, 1.537, 23.636], [2.292, 9.645, 16.256], [10.378, 8.816, 15.893], [9.29, 10.151, 19.552], [4.511, 3.229, 19.506], [1.996, 8.536, 23.636], [2.497, 7.142, 17.678], [6.92, 6.788, 21.826], [1.673, 10.286, 21.82], [1.568, 5.452, 18.218], [5.738, 5.082, 17.345], [5.374, 8.705, 19.893], [9.689, 5.04, 23.582], [9.372, 3.216, 19.446], [9.691, 8.537, 23.577], [8.396, 6.786, 23.209], [4.391, 3.293, 21.631], [9.643, 6.789, 21.621], [7.249, 5.038, 23.639], [3.141, 3.284, 23.215], [8.397, 10.286, 23.206], [5.808, 1.537, 22.114], [9.646, 10.289, 21.621], [3.143, 10.284, 23.212], [0.234, 8.554, 19.712], [1.161, 8.622, 17.698], [7.593, 0.236, 15.93], [6.663, 8.511, 18.352], [3.142, 6.784, 23.215], [5.809, 8.538, 22.114], [4.345, 10.434, 19.526], [8.428, 4.946, 19.86], [0.391, 3.343, 18.074], [1.333, 0.225, 14.939], [8.384, 9.395, 17.824], [8.16, 4.086, 16.064], [2.52, 1.404, 13.956], [7.681, 5.683, 15.512], [7.562, 6.672, 18.342], [2.482, 9.963, 18.77], [3.829, 8.166, 15.347], [0.741, 3.344, 16.29], [9.836, 4.035, 15.577], [9.913, 6.531, 15.168], [6.961, 5.037, 18.705], [6.142, 6.26, 16.11], [8.217, 1.341, 14.696], [1.935, 4.661, 16.24], [4.587, 5.876, 15.29], [3.237, 4.339, 18.404], [7.913, 3.671, 17.82], [4.31, 3.085, 14.748], [9.254, 10.084, 16.436]]}, "structure_after_r2SCAN": {"cell_angstrom": [10.5, 10.5, 29.0], "elements": "O Si O O Si Si O O O O O Si O Si O Si O O Si O O O O Si Si O Si O Si O Si O O O Si Si O O Si O O O Si O Si O Si Si Si O O O Si Si O O O Si O O O O O O O Si O O O O O O O O O Hf Hf O O O O O O O O Hf O O O O O O O Hf O O O O O O Hf Hf O O O O Hf O Hf Hf O O O Hf Hf O O O O Hf O O O Hf O Hf O O O Hf Hf Hf O Hf O Hf O Hf Hf Hf Hf O O Hf O Al O O O O Sr Al O Sr Al Al Al O O O O O Al", "tags": "1000001100100110001011011011110010101011100100010011000011100010000010102122111222221221122212122111122111111221111212211121222222222211112211111111111111111111111", "positions_angstrom": [[8.346, 9.479, 9.794], [5.124, 1.172, 6.383], [5.323, 3.706, 8.721], [8.865, 1.651, 6.086], [7.66, 2.62, 6.604], [10.136, 1.412, 7.056], [8.246, 1.144, 12.851], [3.946, 0.395, 10.552], [8.237, 4.099, 6.352], [4.528, 6.225, 8.727], [10.545, 8.286, 12.385], [8.641, 9.618, 8.212], [7.549, 8.554, 5.361], [3.879, 2.249, 13.391], [3.546, 3.087, 12.034], [0.167, 6.698, 8.747], [8.772, 8.165, 7.51], [3.753, 8.69, 9.188], [2.941, 10.026, 9.618], [9.89, 0.076, 7.934], [9.881, 4.175, 10.315], [5.047, 1.198, 12.856], [0.75, 8.021, 7.95], [9.554, 7.262, 11.646], [1.123, 9.522, 12.14], [2.434, 0.303, 8.246], [7.197, 8.782, 10.714], [8.035, 7.809, 11.72], [2.414, 3.681, 11.097], [3.229, 4.546, 10.054], [5.025, 7.752, 8.771], [9.002, 6.321, 5.542], [6.134, 1.771, 10.439], [10.246, 2.674, 8.084], [9.605, 1.5, 12.101], [6.013, 2.256, 8.917], [0.273, 0.398, 12.477], [3.163, 4.462, 7.323], [10.418, 2.752, 9.702], [1.408, 4.654, 11.948], [6.258, 9.841, 11.48], [3.552, 1.296, 6.002], [1.809, 5.321, 7.021], [2.125, 9.355, 13.373], [9.44, 5.14, 6.57], [1.423, 5.681, 8.574], [2.34, 0.419, 6.637], [10.306, 4.42, 11.878], [8.935, 7.883, 5.902], [7.305, 10.165, 7.488], [1.701, 9.592, 10.613], [9.985, 3.026, 12.643], [4.047, 4.688, 8.715], [1.264, 8.144, 6.401], [5.156, 1.198, 8.02], [0.493, 4.634, 6.301], [6.232, 7.856, 9.828], [5.336, 0.681, 11.356], [9.573, 1.592, 10.472], [9.471, 5.82, 8.048], [0.996, 1.225, 6.231], [10.416, 8.448, 5.498], [9.616, 5.808, 12.422], [2.024, 6.709, 6.155], [6.22, 2.295, 5.892], [6.49, 9.203, 6.44], [7.465, 2.416, 8.209], [5.609, 8.139, 7.295], [10.161, 7.103, 10.182], [2.268, 9.375, 6.114], [1.47, 2.636, 10.237], [5.518, 10.246, 5.705], [4.558, 5.253, 23.352], [1.728, 2.009, 16.203], [7.043, 10.502, 21.584], [8.518, 3.503, 22.971], [9.361, 7.061, 19.329], [8.223, 8.756, 19.842], [3.202, 1.964, 19.334], [1.793, 3.499, 21.586], [4.56, 8.751, 23.349], [7.04, 3.504, 21.589], [9.765, 3.511, 21.384], [4.561, 1.752, 23.349], [10.529, 6.941, 17.558], [5.928, 5.253, 21.879], [4.518, 10.504, 21.392], [9.942, 1.099, 15.071], [5.197, 2.855, 17.336], [1.793, 6.999, 21.588], [2.118, 1.747, 23.399], [9.813, 1.754, 23.338], [8.393, 1.642, 18.741], [0.679, 5.25, 21.871], [7.429, 2.833, 15.323], [7.372, 8.754, 23.4], [2.117, 5.247, 23.401], [0.311, 1.734, 19.749], [5.784, 10.613, 17.721], [5.752, 1.762, 19.739], [1.638, 1.526, 18.214], [0.682, 8.748, 21.868], [4.514, 7.005, 21.393], [5.881, 4.95, 19.729], [6.005, 8.106, 16.306], [0.127, 0.233, 17.624], [6.893, 1.783, 17.276], [0.605, 5.387, 19.701], [4.195, 4.416, 16.152], [0.683, 1.749, 21.868], [7.373, 1.752, 23.399], [2.45, 9.826, 16.088], [10.538, 9.081, 15.662], [9.389, 10.349, 19.341], [4.615, 3.45, 19.29], [2.118, 8.75, 23.399], [2.607, 7.327, 17.453], [7.042, 7.002, 21.589], [1.795, 10.5, 21.583], [1.666, 5.631, 17.991], [5.863, 5.271, 17.11], [5.48, 8.911, 19.644], [9.811, 5.255, 23.345], [9.501, 3.451, 19.227], [9.813, 8.751, 23.34], [8.519, 7.001, 22.972], [4.513, 3.508, 21.394], [9.765, 7.003, 21.384], [7.371, 5.252, 23.402], [3.263, 3.498, 22.978], [8.519, 10.501, 22.969], [5.93, 1.752, 21.877], [9.768, 10.503, 21.384], [3.265, 10.498, 22.975], [0.343, 8.766, 19.505], [1.312, 8.825, 17.53], [7.689, 0.434, 15.839], [6.756, 8.719, 18.087], [3.265, 6.998, 22.978], [5.931, 8.753, 21.877], [4.455, 10.638, 19.305], [8.541, 5.169, 19.632], [0.515, 3.55, 17.838], [1.38, 0.343, 14.82], [8.568, 9.471, 17.606], [8.259, 4.275, 15.835], [2.533, 1.474, 13.717], [7.789, 5.874, 15.282], [7.653, 6.884, 18.124], [2.578, 10.172, 18.588], [3.894, 8.294, 15.077], [0.849, 3.536, 16.055], [9.941, 4.243, 15.365], [10.018, 6.766, 15.067], [7.077, 5.244, 18.475], [6.24, 6.436, 15.864], [8.256, 1.496, 14.559], [2.042, 4.855, 16.015], [4.706, 6.011, 15.038], [3.359, 4.579, 18.188], [8.037, 3.875, 17.602], [4.354, 3.151, 14.614], [9.368, 10.295, 16.271]]}, "run_times": ["melt and quench of 2 cells with the learned potential PET-MAD, 64 runs (163 atoms): 3,071 to 5,896 s each on 4 vCPUs (AMD EPYC, Intel Xeon).", "r²SCAN relaxation, 128 runs (163 atoms): 116 to 960 s each on 16 vCPUs (AMD EPYC, Intel Xeon).", "HSE06 single point, 4 runs (163 atoms): 497 to 855 s each on 16 vCPUs (AMD EPYC, Intel Xeon)."]}